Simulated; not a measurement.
{"kind": "a ferroelectric domain wall in a random alloy", "material": "Al₀.₇₅₀Y₀.₂₅₀N", "phase": "wurtzite (P6₃mc), whose non-polar parent has flat hexagonal layers. That phase is assumed, and needn't be the stable one, nor switch in practice", "condition": "on its own relaxed lattice", "wall": "180° wall on (11-20), the armchair inversion boundary", "method": "Plane-wave PAW DFT at 0 K, with no applied field and no zero-point energy, in the DFT code, whose builds are named with the runs below. The main method is r²SCAN+rVV10, on whose forces the structures were relaxed. The periodic cell has 240 sites and two walls, and is 25 Å long. It holds one random arrangement (number 1), with the guests spread evenly over the planes, and its lattice is the single domain's, relaxed in the host's shape. The wall's energy is the mean of four walls, from two cells in which the domains have changed places, so that the alloy's local preference for either domain cancels. One wall was then put at four places, 1.6 Å apart, which climbing elastic bands join, with the wall held flat, so that all the rows of atoms in one plane reverse together. A wall that moves row by row meets lower barriers. The learned potential PET-MAD proposed starts and steps. It relaxed 6 shaken copies of each single domain, 11 of each place of the wall and several starting paths for each band, and DFT tried the lowest. A copy of a single domain in which a row had reversed wasn't counted, though in a rich alloy one can be lower. The values in r²SCAN, PBEsol, LDA and HSE06 are single points on the main method's structures, stretched as each one's lattice of the pure host is, which tend to agree better than separate relaxations would. In a rich alloy the pure host's stretch leaves the other methods under stress. The DFT code's energies are on a shifted 2×2×1 k-mesh, at a cutoff of 540 eV (510 in HSE06). Its search for lower electronic states was on for each of those points, which were closed shells, without spin.", "numerical_checks": "One arrangement in a small cell is only a sample. Along one series of AlScN the wall's energy strayed from a smooth trend by up to about 20%. Barriers hold only for the cell that is named, since in AlN eight lone defects' effects on one changed by 100% of their mean size, on average, in a cell of twice the area.", "series": ["The 180° wall on (11-20), the armchair inversion boundary, in AlN alloyed with Y, in arrangement 1, changing the share of its Al that is replaced", "The 180° wall on (11-20), the armchair inversion boundary, in AlN with about 25% of its Al replaced, in arrangement 1, changing the guests"], "lab_check": "No measured barrier or binding energy was found, nor any directly measured wall energy, so those are unchecked. The main method met five of six marks on walls' structure and gap, which were set beforehand. At GaN's (10-10) wall one domain's Ga layers lie 7.5 pm along c from the other's N layers, against a measured 8 ± 1 (7% less), and the wall expands by 4.7 pm, against 0 ± 4, which is the miss (1.7% of the planes' spacing; Labat et al., doi:10.1021/acsnano.5b03857). That plane is lower than (11-20), as is seen. The gap there is unchanged within 0.4%, where luminescence suggests a fall of 0.55% (arXiv:1607.04036). That met its mark only barely, so small changes of a gap shouldn't be trusted. In GaN with 31% Sc, the steps between facing columns are 2% larger for the metals, and 15% smaller for N, than those imaged in a film that its authors modelled at that share (arXiv:2312.08645).", "doubts": ["Some of these results are doubtful; see the notes after them."], "wall_energy_mJ_per_m2": {"r²SCAN+rVV10": 236, "r²SCAN": 227, "PBEsol": 219, "LDA": 231, "HSE06": 222}, "mean_barrier_of_the_three_steps_in_both_directions_mJ_per_m2": {"r²SCAN+rVV10": 179, "r²SCAN": 179, "PBEsol": 164, "LDA": 172, "HSE06": 178}, "agreement": "The methods agree on the sign of the wall's energy, and span 7% of the largest value. The methods agree on the sign of the mean barrier to one step of the wall, and span 8% of the largest value.", "frame": "The wall lies in the xy plane, with the domain A above it and B below, and a step moves it upwards, so that B grows. From the non-polar parent, A's cations are shifted against its anions towards +x, and B's towards −x, and at a 90° wall both towards +z as well. A row is a line of atoms along x.", "steps": [{"band": 1, "cations_in_the_rows_that_reverse": {"Al": 6, "Y": 2}, "barrier_upwards_and_downwards_eV": {"r²SCAN+rVV10": [0.848, 0.975], "r²SCAN": [0.845, 0.965], "PBEsol": [0.796, 0.9], "LDA": [0.829, 0.939], "HSE06": [0.848, 0.971]}}, {"band": 2, "cations_in_the_rows_that_reverse": {"Al": 6, "Y": 2}, "barrier_upwards_and_downwards_eV": {"r²SCAN+rVV10": [1.777, 0.969], "r²SCAN": [1.77, 0.978], "PBEsol": [1.631, 0.896], "LDA": [1.703, 0.918], "HSE06": [1.759, 0.971]}}, {"band": 3, "cations_in_the_rows_that_reverse": {"Al": 6, "Y": 2}, "barrier_upwards_and_downwards_eV": {"r²SCAN+rVV10": [1.11, 2.145], "r²SCAN": [1.122, 2.159], "PBEsol": [1.025, 1.946], "LDA": [1.054, 2.012], "HSE06": [1.119, 2.134]}}], "in_r²SCAN+rVV10": {"lattice_Å": {"a": 3.282, "c": 5.138}, "shift_between_the_domains_as_a_share_of_the_pure_host's": 0.975, "wall's_area_in_the_cell_Å2": 116.8, "pure_host's_wall_energy_mJ_per_m2": 299, "bonds_and_charges": {"about": "An ion's neighbours are the counter-ions within 1.27 times the mean of its three shortest bonds.", "in_a_single_domain": {"Al": {"ions_by_number_of_neighbours": {"4": 89, "5": 1}, "shortest_mean_longest_bond_Å": [1.821, 1.926, 2.445], "least_and_most_Bader_charge": [2.47, 2.5]}, "N": {"least_and_most_Bader_charge": [-2.5, -2.01]}, "Y": {"ions_by_number_of_neighbours": {"4": 24, "5": 6}, "shortest_mean_longest_bond_Å": [2.131, 2.23, 2.774], "least_and_most_Bader_charge": [1.93, 2.01]}}, "within_2.9_Å_of_the_walls": {"Al": {"ions_by_number_of_neighbours": {"4": 47, "5": 1}, "shortest_mean_longest_bond_Å": [1.807, 1.921, 2.37], "least_and_most_Bader_charge": [2.47, 2.5]}, "N": {"least_and_most_Bader_charge": [-2.51, -2.0]}, "Y": {"ions_by_number_of_neighbours": {"4": 11, "5": 5}, "shortest_mean_longest_bond_Å": [2.08, 2.248, 2.794], "least_and_most_Bader_charge": [1.92, 2.02]}}}}, "gap_on_the_k-mesh,_which_misses_Γ,_in_a_single_domain_and_with_the_walls_eV": {"r²SCAN+rVV10": [3.5, 3.37], "HSE06": [4.28, 4.14]}, "structure_in_r²SCAN+rVV10": {"about": "The atoms within 2.9 Å of the plane where the domains were joined, in Å.", "cell": [[10.276, 0.0, 0.0], [0.0, 11.368, 0.0], [-0.13, 2.793, 24.635]], "atoms": ["Al -0.233 4.659 -2.513", "Al 2.208 6.482 -2.407", "N 0.324 6.522 -2.493", "N 2.702 4.599 -2.429", "Al -0.349 10.390 -2.454", "Al 2.177 0.894 -2.474", "N 0.298 0.855 -2.574", "N 2.704 10.477 -2.319", "Y 4.983 4.769 -2.361", "Al 7.596 6.460 -2.372", "N 5.765 6.814 -2.062", "N 8.101 4.659 -2.570", "Y 4.921 10.423 -2.557", "Al 7.571 1.002 -2.635", "N 5.701 1.038 -2.708", "N 8.022 10.517 -2.557", "Al -0.095 1.862 -0.977", "Al 2.102 3.725 -0.832", "N 0.223 3.744 -0.892", "N 2.508 1.862 -0.854", "Al -0.062 7.449 -0.851", "Al 2.242 9.378 -0.861", "N 0.228 9.378 -0.912", "N 2.624 7.483 -0.852", "Y 4.802 1.918 -0.939", "Al 7.732 3.720 -0.898", "N 5.849 3.772 -0.660", "N 8.240 1.951 -1.166", "Al 4.601 7.563 -0.758", "Y 7.392 9.092 -0.946", "N 5.128 9.290 -0.694", "N 8.373 7.147 -0.867", "Al 0.414 10.277 0.779", "Al 2.700 0.777 0.782", "N 0.068 0.843 0.807", "N 2.317 10.251 0.825", "Al 0.238 4.615 0.860", "Al 2.716 6.521 0.866", "N 0.039 6.521 0.894", "N 2.258 4.646 0.844", "Al 5.310 10.272 0.844", "Y 8.092 0.931 0.764", "N 4.637 0.599 0.758", "N 7.192 10.379 0.786", "Y 5.822 4.976 1.140", "Al 8.410 6.373 0.781", "N 4.563 6.736 0.865", "N 8.146 4.510 0.846", "Al 0.490 7.480 2.445", "Al 2.956 9.419 2.416", "N -0.256 9.210 2.188", "N 2.374 7.553 2.532", "Al 0.477 1.870 2.460", "Al 2.856 3.737 2.419", "N -0.091 3.690 2.530", "N 2.408 1.831 2.395", "Al 5.280 7.500 2.364", "Y 7.794 9.243 2.421", "N 4.973 9.394 2.555", "N 7.184 7.104 2.048", "Y 5.333 1.746 2.495", "Al 8.282 3.605 2.555", "N 4.703 3.784 2.604", "N 7.546 1.909 2.645"]}, "notes_on_the_results": {"doubts": ["Band 2 didn't fully converge, and the largest force at its top is 0.01 eV/Å."]}, "run_times": ["r²SCAN+rVV10 relaxation of the unit cell, with starts or steps proposed by the learned potential PET-MAD, and its Berry phases (4 atoms): 26 s on 8 vCPUs (AMD EPYC).", "r²SCAN+rVV10 relaxations and elastic bands of a clean wall in the DFT code, with starts or steps proposed by the learned potential PET-MAD (60 atoms): 322 s on 8 vCPUs (AMD EPYC).", "r²SCAN+rVV10 single points, with a search for lower electronic states (60 atoms): 61 s on 8 vCPUs (AMD EPYC).", "r²SCAN+rVV10 relaxations of the alloy's two single domains, in the DFT code, with starts or steps proposed by the learned potential PET-MAD (240 atoms): 746 s on 16 vCPUs (AMD EPYC).", "r²SCAN+rVV10 relaxations of the alloy with the wall at one place, in the DFT code, with starts or steps proposed by the learned potential PET-MAD, 5 runs (240 atoms): 348 to 451 s each on 16 vCPUs (AMD EPYC).", "r²SCAN+rVV10 elastic bands of one step of the wall, in the DFT code, with starts or steps proposed by the learned potential PET-MAD, 3 runs (240 atoms): 1,680 to 3,059 s each on 16 vCPUs (AMD EPYC).", "r²SCAN+rVV10 single points, with a search for lower electronic states (240 atoms): 1,416 s on 16 vCPUs (AMD EPYC).", "r²SCAN relaxation of the unit cell, with starts or steps proposed by the learned potential PET-MAD, and its Berry phases (4 atoms): 22 s on 8 vCPUs (AMD EPYC).", "r²SCAN single points, with a search for lower electronic states (240 atoms): 2,043 s on 16 vCPUs (AMD EPYC).", "PBEsol relaxation of the unit cell, with starts or steps proposed by the learned potential PET-MAD, and its Berry phases (4 atoms): 20 s on 8 vCPUs (AMD EPYC).", "PBEsol single points, with a search for lower electronic states (240 atoms): 322 s on 16 vCPUs (AMD EPYC).", "LDA relaxation of the unit cell, with starts or steps proposed by the learned potential PET-MAD, and its Berry phases (4 atoms): 17 s on 8 vCPUs (AMD EPYC).", "LDA single points, with a search for lower electronic states (240 atoms): 361 s on 16 vCPUs (AMD EPYC).", "HSE06 relaxation of the unit cell, with starts or steps proposed by the learned potential PET-MAD (4 atoms): 19 s on 8 vCPUs (AMD EPYC).", "HSE06 single points, with a search for lower electronic states (240 atoms): 170 s on one H200."]}